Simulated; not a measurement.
{"formula": "MgSiAsP", "space_group": "I2_12_12_1", "property": "spin–orbit splittings at the band edges", "method": {"name": "r²SCAN with spin–orbit coupling", "program": "dft", "known_error": "In our tests on 11 semiconductors with no atom heavier than tellurium, r²SCAN's split-off energies were typically 5% under the measured ones (in Carrier and Wei, arXiv:cond-mat/0403409), while its gaps are usually too narrow, and its spin splittings have had only one test against measurement (Sakano et al., arXiv:1205.3005)."}, "notes": ["The bands, and so the gap, were made self-consistent with spin–orbit coupling, with no atom moved.", "The remaining notes are on the crystal's structure and ground state.", "The gap in r²SCAN is typically 20 to 30% too narrow, by our tests."], "structure": {"cell": {"a": 5.78, "b": 5.853, "c": 10.44}, "sites": [["Mg", "4c", 0, 0.25, 0.1172], ["Si", "4c", 0, 0.25, 0.621], ["As", "4a", 0.2838, 0, 0.25], ["P", "4b", 0.25, 0.5452, 0]], "relaxed_in": "r²SCAN", "starting_structure": "a calculated one, made by putting other elements into a structure from the Materials Project or the Crystallography Open Database and relaxing it with the learned potential PET-OMat"}, "values": {"r²SCAN_gap_without_the_coupling_eV": 1.56, "r²SCAN_gap_with_the_coupling_eV": 1.54, "valence_top_at": "Γ", "conduction_bottom_at": "Γ", "valence_split_off_energy_eV": 0.18, "valence_spin_splitting_meV": 0, "valence_spin_splitting_coefficient_α_eV_Å": 0.15, "conduction_spin_splitting_meV": 0, "conduction_spin_splitting_coefficient_α_eV_Å": "under 0.05"}, "ground_state": {"method": "r²SCAN", "program": "dft", "energy_above_hull_meV_per_atom": 5, "magnetic_order": "none"}, "notes_on_the_results": {"notes": ["Without the coupling, the valence edge at Γ has three levels within 266 meV. With it, the second pair of levels there lies 216 meV lower than the first, and the third 361 meV lower. That fits one threefold level which the crystal field has split, with a split-off energy of 182 meV, though the levels' orbitals weren't examined.", "Without the coupling, the conduction edge isn't a threefold level that lies clear of the other bands, so it gets no split-off energy.", "Spins at the valence edge: the band's two branches lie within 1 meV of each other. Near Γ they part by 2αk, with a linear coefficient α of 0.15 eV Å along [0 1 0], 0.09 along [1 0 0], and next to nothing at right angles to both. The spins turn the opposite way to k as k goes round the point, in Dresselhaus's pattern. Their component along any one axis makes up at most 75% of their squared length, with each direction of k weighted by its splitting squared. By the same measure, Rashba's pattern makes up 0%.", "Spins at the conduction edge: the band's two branches lie within 1 meV of each other. Near Γ they have no splitting that is linear in k, or one with a coefficient under 0.05 eV Å."]}, "run_times": {"this_property": ["r²SCAN+SOC single point with band energies (8 atoms, 72 k-points, with a search for the band edges over many further k-points): 18 s on 16 vCPUs (AMD EPYC)."]}}